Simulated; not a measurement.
{"formula": "PtSi", "space_group": "Cmcm", "property": "relaxed structure and formation energy", "method": {"name": "r²SCAN", "program": "our DFT code", "known_error": "On alloys and other crystals with few anions or none in our tests, it missed measured formation enthalpies by 0.05 eV per atom and volumes by 1.5% on average. Its competing phases and elements may have used one too. Put on one zero, their energies agreed within 0.13 meV per atom in nine of ten, but about one magnetic run in fifty ended in another state."}, "notes": ["A learned potential took the relaxation's first steps, and DFT finished it. No distortion of lower symmetry was looked for, except any that an order of spins or orbitals brings, so the crystal may be unstable against one.", "The values with spin–orbit coupling rest on a further run, with no atom moved. All the others leave it out. In our tests on six compounds, our DFT code and VASP differed by 0.01 eV per atom on average in the coupling's effect on the formation energy.", "The hull is built from a list of measured and predicted phases of these elements, in the same method. Most of those were relaxed by a learned potential and then loosely by DFT, which in a few left the potential's cell as it was.", "In our tests the cohesive energies of 22 transition metals missed by 0.4 eV per atom on average, and a compound carries its elements' errors in proportion.", "The states at the Fermi level are averaged over about 0.1 eV.", "The formation energy is relative to fcc Pt and diamond Si."], "values": {"formation_energy_eV_per_atom": -0.617, "energy_above_hull_meV_per_atom": 73, "cohesive_energy_eV_per_atom": 5.79, "band_gap_eV": 0.0, "states_at_fermi_level_per_eV_per_atom": 0.27, "unenhanced_sommerfeld_coefficient_mJ_per_K2_per_mol_of_atoms": 0.64, "density_g_per_cm3": 11.53, "volume_Å3_per_atom": 16.08, "magnetic_order": "none", "formation_energy_with_spin_orbit_eV_per_atom": -0.595, "band_gap_with_spin_orbit_eV": 0.0, "states_at_fermi_level_with_spin_orbit_per_eV_per_atom": 0.3, "dimensions_of_bonding": 3, "is_polar": false, "nearest_neighbours_Å": {"Pt–Si": 2.39}, "neighbours": {"Pt": "5 Si (2 at 2.39, 2 at 2.45 and 1 at 2.54 Å) and 2 Pt at 2.89 Å", "Si": "5 Pt (2 at 2.39, 2 at 2.45 and 1 at 2.54 Å)"}, "shortest_distances_of_other_pairs_Å": {"Si–Si": 2.98}, "lowest_mixture_of_other_formulas": [{"formula": "Pt6Si5", "space_group": "P2_1/m", "share_of_atoms": 0.688, "formation_energy_eV_per_atom": -0.713, "structure_is_from": "the Materials Project"}, {"formula": "Pt2Si3", "space_group": "Pnma", "share_of_atoms": 0.312, "formation_energy_eV_per_atom": -0.538, "structure_is_by_analogy": true}], "energy_above_that_mixture_meV_per_atom": 42}, "measured": ["Measured on PtSi (B31, Pnma): band gap 0 eV (a metal, no gap).", "Measured on PtSi (phase not stated): band gap 0 eV (metallic, no gap).", "Measured on PtSi (orthorhombic, Pnma): density 12.4 g/cm³ (298 K).", "Measured on PtSi (Pnma): density 12.4 g/cm³ (300 K).", "Measured on SiPt (Pnma): formation enthalpy -0.62 eV/atom (298.15 K).", "Measured on SiPt (Pnma): formation enthalpy -120 kJ/mol (298.15 K).", "Measured on SiPt (Pnma): volume 14.79 Å³/atom (diffraction).", "Measured on SiPt (Pnma): volume 14.95 Å³/atom (diffraction)."], "structure": {"cell": {"a": 3.233, "b": 8.591, "c": 4.631}, "sites": [["Pt", "4c", 0, 0.1002, 0.25], ["Si", "4c", 0, 0.8049, 0.25]], "relaxed_in": "r²SCAN", "before_relaxation": {"source": "a calculated one from the Alexandria database", "space_group": "Cmcm", "cell": {"a": 3.181, "b": 8.691, "c": 4.688}, "sites": [["Pt", "4c", 0, 0.0987, 0.25], ["Si", "4c", 0, 0.8067, 0.25]]}}, "notes_on_the_results": {"notes": ["The crystal lies 73 meV per atom above another structure of this formula, a measured one (COD 2106969) in space group Pnma. That structure has a formation energy of −0.690 eV per atom and 15.1 Å³ per atom, and is listed with 8 atoms in its primitive cell. On its own mesh of k-points, that structure's gap is zero in r²SCAN.", "No lower state came from starting with parallel spins.", "Its electrons could fill whole bands, but these overlap the next by at least 1.70 eV."]}, "run_times": {"relaxation_and_ground_state": ["The learned potential PET-MAD, first guess at the structure, which DFT may not use (4 atoms): 10 s on 4 vCPUs (Intel Xeon).", "Our DFT code, r²SCAN single point, 4 runs (4 atoms): from 7 s (480 k-points, light settings) to 10 s (480 k-points, spin-polarised, light settings) on 4 vCPUs (AMD EPYC), summing to 36 s.", "Our DFT code, r²SCAN relaxation (4 atoms, 600 k-points, 8 steps): 16 s on 4 vCPUs (AMD EPYC).", "Our DFT code, r²SCAN relaxation (4 atoms, 3,402 k-points, 7 steps): 15 s on 16 vCPUs (AMD EPYC).", "Our DFT code, r²SCAN single point with band energies (4 atoms, 756 k-points, bands at 532 k-points): 16 s on 4 vCPUs (AMD EPYC).", "Our DFT code, r²SCAN single point with density of states (4 atoms, 2,400 k-points): 20 s on 4 vCPUs (AMD EPYC).", "Our DFT code, r²SCAN+SOC single point with density of states (4 atoms, 2,400 k-points): 21 s on 16 vCPUs (AMD EPYC).", "Together these used 16 vCPU-minutes."]}}